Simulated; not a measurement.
{"formula": "La2Pt4AuSn3", "space_group": "P-4m2", "property": "plasma frequency and Fermi velocity", "method": {"name": "r²SCAN", "program": "The DFT code and BoltzTraP2 26.3.1", "known_error": "In our tests on 28 metals, its plasma frequencies missed the measured ones by 13% in the median and were mostly too high, most of all in the magnets Fe and FeSn, at 1.7 and 2.6 times the measured."}, "notes": ["BoltzTraP2 interpolated the bands from 594 irreducible k-points. The sums over the Fermi surface are at 300 K, without spin–orbit coupling. The plasma frequency is Drude's, unscreened. All electrons are taken to have one mean free path λ, which isn't calculated. Correlations that make electrons heavier are left out."], "values": {"plasma_frequency_eV": 4.11, "rms_fermi_velocity_1e5_m_per_s": 5.44, "resistivity_times_mean_free_path_1e-16_ohm_m2": 16.8, "lowest_plasma_frequency_eV": 2.4, "highest_plasma_frequency_eV": 4.74, "resistivity_times_mean_free_path_along_best_axis_1e-16_ohm_m2": 12.8, "resistivity_times_mean_free_path_along_worst_axis_1e-16_ohm_m2": 46.2}, "structure": {"cell": {"a": 4.544, "c": 10.857}, "sites": [["La", "2g", 0, 0.5, 0.2574], ["Pt", "1a", 0, 0, 0], ["Pt", "1b", 0.5, 0.5, 0], ["Pt", "2g", 0, 0.5, 0.6367], ["Au", "1c", 0.5, 0.5, 0.5], ["Sn", "1d", 0, 0, 0.5], ["Sn", "2g", 0, 0.5, 0.8737]], "relaxed_in": "r²SCAN", "starting_structure": "a calculated one from the Alexandria database"}, "ground_state": {"method": "r²SCAN", "program": "dft", "energy_above_hull_meV_per_atom": 59, "magnetic_order": "none"}, "notes_on_the_results": {"notes": ["The plasma frequency is 4.74 eV in the ab plane and 2.40 along c, with a root mean square of 4.11. On their own k-mesh, these sums have 0.49 states per eV and atom at the Fermi level.", "The resistivity times λ is 12.8 × 10⁻¹⁶ Ω m² in the ab plane and 46.2 along c, with a harmonic mean of 16.8."]}, "run_times": {"this_property": ["r²SCAN single point with band energies (10 atoms, 196 k-points, bands at 42 k-points): 27 s on 4 vCPUs (AMD EPYC).", "r²SCAN single point with band energies, 6 runs (10 atoms, 196 k-points): from 14 s (bands at 105 k-points) to 38 s (bands at 320 k-points) on 16 vCPUs (AMD EPYC), summing to 2.9 min.", "BoltzTraP2, band interpolation and Boltzmann transport, 4 runs (10 atoms, 8 bands): from 4 s (42 irreducible k-points) to 6 s (594 irreducible k-points) on 4 vCPUs (Intel Xeon), summing to 19 s.", "Together these used 50 vCPU-minutes."]}}